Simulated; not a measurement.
{"formula": "NaMgSbCl6", "space_group": "P-31c", "property": "Bader charges", "method": {"name": "r²SCAN+rVV10, with Bader's analysis of the density", "program": "our DFT code", "known_error": "In our tests on over 100 crystals, our DFT code's and VASP's mean charges of an element differed by 0.01 e in the median, and by about 0.3 e at most, in perchlorates, where our DFT code's match a calculation with all the electrons."}, "notes": ["A Bader charge is not an oxidation state: in a salt it's usually smaller, and in an alloy it also counts how the atoms share the space.", "Our own script averages the atoms' charges, and gives any maximum of the density on a bond between two like atoms of a non-metal or metalloid to those atoms.", "The values leave out spin–orbit coupling.", "The remaining notes are on the crystal's structure and ground state.", "The gap of a halide in r²SCAN+rVV10 is typically 25 to 35% too narrow, by our tests.", "With spin–orbit coupling a gap in r²SCAN+rVV10 is usually too narrow, so it needn't be nearer the real one than the gap without."], "values": {"mean_charges_e": {"Na": 0.89, "Mg": 1.74, "Sb": 1.71, "Cl": -0.72}, "mean_basin_volumes_Å3": {"Na": 9.5, "Mg": 5.5, "Sb": 18.5, "Cl": 32.0}}, "structure": {"cell": {"a": 6.594, "c": 12.022}, "sites": [["Na", "2b", 0, 0, 0], ["Mg", "2c", "1/3", "2/3", 0.25], ["Sb", "2d", "2/3", "1/3", 0.25], ["Cl", "12i", 0.0187, 0.3621, 0.1296]], "relaxed_in": "r²SCAN+rVV10", "starting_structure": "a calculated one from the Alexandria database"}, "ground_state": {"method": "r²SCAN+rVV10", "program": "our DFT code", "energy_above_hull_meV_per_atom": 27, "magnetic_order": "none"}, "run_times": {"this_property": ["Our DFT code, r²SCAN+rVV10 single point with Bader charges (18 atoms, 108 k-points): 12 s on 16 vCPUs (Intel Xeon)."]}}